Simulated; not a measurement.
{"formula": "Pb2TeBr2", "space_group": "P-3m1", "property": "refractive index and optical absorption", "method": {"name": "r²SCAN+rVV10 by independent particles, moved to HSE06's gap, without excitons, local fields, phonons or spin–orbit coupling", "program": "dft", "known_error": "In our tests on 54 crystals with direct gaps over 1.2 eV, it missed the refractive index measured below the gap by 3% on average, while Abbe numbers were about a quarter too high, and absorption near the edge was often only half the measured."}, "notes": ["Local fields would lower the index and the absorption most for light polarised perpendicular to its layers. In our tests on four layered semiconductors, that index less the one within the layers was 0.2 to 0.6 too high, so a large birefringence may be half the real one, and a small one many times too small or of the wrong sign. If p, d or f levels of Pb and Te form a band edge, spin–orbit coupling mixes them, which can brighten a weak or forbidden transition, though not one that parity forbids, and can shrink the spread between polarisations.", "The onsets share the error of HSE06's gap. In our tests on ten halides of Tl or Pb, HSE06 without spin–orbit coupling missed the measured gap by 0.3 eV on average, either way.", "In our tests on five halides of Tl or Pb, HSE06's gap with the coupling was 0.4 to 1.0 eV narrower than the measured one.", "The remaining notes are on the crystal's structure and ground state.", "Without spin–orbit coupling, the gap in r²SCAN+rVV10 of a compound of Pb, Bi or Po can be far wider than the real one, as it is in PbTe and Bi₂Te₃.", "With spin–orbit coupling a gap in r²SCAN+rVV10 is usually too narrow, so it needn't be nearer the real one than the gap without."], "caution": "Some of these results are doubtful; see the notes after them.", "values": {"refractive_index_at_long_wavelengths": 2.89, "electronic_permittivity": 8.35, "refractive_index_at_589_nm": 3.34, "refractive_index_at_589_nm_by_polarisation": {"across c": 3.41, "along c": 3.18}, "birefringence_at_long_wavelengths": 0.135, "birefringence_at_589_nm": 0.229, "abbe_number": null, "onset_of_direct_absorption_at_1_per_μm_eV": 2.59, "onset_above_band_gap_eV": 0.35, "onset_of_direct_absorption_at_10_per_μm_eV": 2.84, "direct_absorption_at_589_nm_per_μm": 0, "efficiency_of_an_ideal_solar_cell_0.5_μm_thick_by_direct_absorption_percent": 11.4}, "structure": {"cell": {"a": 4.526, "c": 9.794}, "sites": [["Pb", "2d", "1/3", "2/3", 0.1968], ["Te", "1a", 0, 0, 0], ["Br", "2d", "1/3", "2/3", 0.643]], "relaxed_in": "r²SCAN+rVV10", "starting_structure": "a calculated one, made by putting other elements into a structure from the Materials Project or the Crystallography Open Database and relaxing it with the learned potential PET-OMat"}, "ground_state": {"method": "r²SCAN+rVV10", "program": "dft", "energy_above_hull_meV_per_atom": 38, "magnetic_order": "none"}, "notes_on_the_results": {"notes": ["Every transition is moved up by 0.25 eV, which makes the least direct gap 2.24 eV, as in HSE06. That is also its band gap.", "The transition across r²SCAN+rVV10's least direct gap, at Γ, is weak: its Kane energy 2|p|²/m is 0.40 eV, as a mean over polarisations (0.00 across c and 1.2 along c). The first transition at that point whose mean Kane energy is 1 eV or more lies 0.50 eV higher.", "Direct absorption that is under 1 per μm, but can still matter in a thick piece, begins at the least direct gap of 2.24 eV.", "Some polarisation reaches 1 per μm at 2.39 eV, and at 2.62 eV all of them do, a spread of 0.23 eV. By axis, it is first reached at 2.62 eV across c and 2.39 eV along c.", "Up to 9 eV, the mean ε₂, smoothed by 0.1 eV, has peaks of 26 at 4.0 eV and 3.5 at 8.3 eV.", "The mean index rises by 0.5296 from 656 to 486 nm, for an Abbe number of 4.4, which doesn't count, since the crystal absorbs at or near those wavelengths.", "Sunlight (AM1.5G) offers 9.9 mA/cm² above the band gap of 2.24 eV, of which a film 500 nm thick on a mirror, with no reflection at its front, absorbs 6.4. With only the radiative loss of a perfect absorber with that gap, a film's efficiency would be 11.4%.", "Spin–orbit coupling, which is left out, narrows the least direct gap by 0.83 eV, and may move the onsets by as much. The absorption at 589 nm could then be much stronger. A solar cell's efficiency could be far from this one."]}, "run_times": {"this_property": ["HSE06 single point with band energies (5 atoms, 75 k-points, bands at 6 k-points): 23 s on 16 vCPUs (Intel Xeon).", "r²SCAN+rVV10 single point with independent-particle optics (5 atoms, 108 k-points, 60 bands, k·p interpolation between the k-points): 40 s on 4 vCPUs (Intel Xeon).", "r²SCAN+rVV10 single point with independent-particle optics (5 atoms, 108 k-points, 1 k-point for the optics, 11 empty bands): 16 s on 4 vCPUs (Intel Xeon).", "Together these used 9.9 vCPU-minutes."]}}